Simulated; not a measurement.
{"formula": "Li4SnO4", "space_group": "Cmcm", "property": "band gap", "method": {"name": "HSE06, without phonons or spin–orbit coupling, but for the values that name the coupling", "program": "dft", "known_error": "In our tests on crystals other than halides to which it gave 4 to 6 eV, HSE06 missed 14 measured band gaps by 0.4 eV on average, nearly always too narrow, and 28 edges of absorption by as much, either way."}, "notes": ["The change that spin–orbit coupling makes to the gap is from HSE06 made self-consistent with it."], "values": {"band_gap_eV": 4.5, "gap_type": "direct", "valence_top_at": "Γ", "conduction_bottom_at": "Γ", "least_direct_gap_eV": 4.5, "band_gap_with_spin_orbit_eV": 4.5, "least_direct_gap_with_spin_orbit_eV": 4.5}, "structure": {"cell": {"a": 8.137, "b": 7.262, "c": 6.357}, "sites": [["Li", "8e", 0.1564, 0, 0], ["Li", "8g", 0.1448, 0.2605, 0.25], ["Sn", "4c", 0, 0.6508, 0.25], ["O", "8f", 0, 0.2049, 0.0117], ["O", "8g", 0.2127, 0.5219, 0.25]], "relaxed_in": "r²SCAN", "starting_structure": "a calculated one from the Open Quantum Materials Database"}, "ground_state": {"method": "r²SCAN", "program": "dft", "energy_above_hull_meV_per_atom": 32, "band_gap_eV": 3.4, "band_gap_with_spin_orbit_eV": 3.4, "magnetic_order": "none"}, "run_times": {"this_property": ["HSE06 single point, 2 runs (18 atoms): 13 s (32 k-points) and 16 s (3×3×3 k-mesh) on 16 vCPUs (Intel Xeon).", "HSE06+SOC single point (18 atoms, 3×3×3 k-mesh): 1.8 min on 16 vCPUs (Intel Xeon).", "Together these used 37 vCPU-minutes."]}}